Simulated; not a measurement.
{"formula": "Na2Cu3Ge4O12", "space_group": "P-1", "property": "magnetic ordering temperature, exchange couplings and magnons", "method": {"name": "r²SCAN+U (U = 3 eV on Cu) fit to collinear orders' energies, with a classical Monte Carlo", "program": "The DFT code and UppASD 6.0.2", "known_error": "Our tests had too few crystals with such spins to give its error."}, "notes": ["These values belong to the calculated collinear order, which may well not be the real one, and another order would have others.", "The couplings are from the energies of collinear orders, with the relaxed crystal held. 27 runs were made, in cells of up to 42 atoms. The k-meshes have 20 to 40 points.", "Without a U, this fit gave KCuF₃ five times its measured temperature, so with spins on Cu its temperatures may be far too high.", "The model leaves out anisotropy, which can hold a collinear order against a small gain.", "The Curie–Weiss temperature is much rougher than an ordering temperature, and can have the wrong sign where couplings compete.", "A coupling's neighbours are the number of such pairs that an atom of its first site has, on average.", "With the same couplings, quantum spins S would have mean-field and Curie–Weiss temperatures (S + 1)/S times as large as these classical ones.", "With a U the couplings and magnons may still be too strong. Classical spins order too low, which can hide that in the temperature.", "An element's sites are numbered as they come in the structure.", "The remaining notes are on the crystal's structure and ground state.", "In our tests on ten oxides and oxychlorides of divalent Cu, the gap in r²SCAN with a U missed measured ones by 0.4 eV on average, and was from 1.0 too narrow to 0.4 too wide.", "r²SCAN+U can choose the wrong magnetic order, or give one to a crystal that really has none."], "caution": "Some of these results are doubtful; see the notes after them.", "structure": {"cell": {"a": 5.491, "b": 6.208, "c": 7.685, "alpha": 87.6, "beta": 77.63, "gamma": 87.16}, "sites": [["Na", "2i", 0.0912, 0.245, 0.5908], ["Cu", "1a", 0, 0, 0], ["Cu", "2i", 0.4908, 0.8428, 0.177], ["Ge", "2i", 0.2442, 0.3975, 0.182], ["Ge", "2i", 0.3066, 0.7794, 0.6276], ["O", "2i", 0.0633, 0.5948, 0.6806], ["O", "2i", 0.2342, 0.9932, 0.7744], ["O", "2i", 0.2705, 0.1674, 0.055], ["O", "2i", 0.2764, 0.6549, 0.09], ["O", "2i", 0.2967, 0.8834, 0.4169], ["O", "2i", 0.4168, 0.3659, 0.355]], "relaxed_in": "r²SCAN+U (U = 3 eV on Cu)", "starting_structure": "a measured one from the Crystallography Open Database"}, "values": {"curie_temperature_K": null, "mean_field_temperature_K": null, "curie_weiss_temperature_K": -68, "model_keeps_the_order": false, "magnon_bandwidth_meV": null, "mean_spins_with_what_they_induce_μB": {"Cu1": 1.0, "Cu2": 1.0}, "chief_couplings": [{"pair": "Cu1–Cu2", "distance_Å": 3.03, "neighbours": 2, "spins": "opposed", "J_meV": -9.6}, {"pair": "Cu1–Cu2", "distance_Å": 6.42, "neighbours": 2, "spins": "opposed", "J_meV": -1.4}, {"pair": "Cu2–Cu2", "distance_Å": 3.27, "neighbours": 1, "spins": "parallel", "J_meV": -0.13}, {"pair": "Cu2–Cu2", "distance_Å": 5.13, "neighbours": 1, "spins": "parallel", "J_meV": 0.17}, {"pair": "Cu2–Cu2", "distance_Å": 5.43, "neighbours": 1, "spins": "parallel", "J_meV": -3.0}, {"pair": "Cu2–Cu2", "distance_Å": 6.05, "neighbours": 1, "spins": "parallel", "J_meV": -1.4}, {"pair": "Cu2–Cu2", "distance_Å": 6.99, "neighbours": 1, "spins": "parallel", "J_meV": -0.1}, {"pair": "Cu1–Cu1", "distance_Å": 6.21, "neighbours": 2, "spins": "parallel", "J_meV": 0.19}]}, "ground_state": {"method": "r²SCAN+U", "program": "dft", "energy_above_hull_meV_per_atom": 20, "magnetic_order": "ferrimagnetic", "kind_of_order_is_decided_in_this_method": false}, "notes_on_the_results": {"notes": ["They are fitted to E = −Σ J e·e over pairs of unit vectors, so a positive J favours parallel spins. There are 16 couplings, out to 7.0 Å, which take in those of longer bonds. Of the couplings, 8 are too small to tell from none, and taken as none. The fit has no separate term for one bond within that reach. The fit misses the energies by 0.05 meV per spin, where those energies span 15 meV per spin.", "All of one atom's couplings add up to: Cu1 +22.4, Cu2 +6.58 meV. In such a sum each counts as positive where it favours this order. In the model, parallel spins lie 15 meV per spin above this order, with the structure held.", "Cooled in UppASD, the model ends in a spiral or canted state, 0.20 meV per spin below this order. That gain is 3.2% of the cooled state's energy. In that state the Cu2–Cu2 pairs at 5.43 Å that are parallel in this order have a mean cosine of −0.28, and the Cu1–Cu2 pairs at 6.42 Å that are opposed in this order have a mean cosine of +0.06.", "In a classical Monte Carlo (UppASD) it is disordered even at a twenty-fifth of the 53 K of mean field, so no ordering temperature or magnons are given. Its couplings of over a twentieth of the strongest join the spins only into chains. In a ferrimagnet the Curie–Weiss temperature describes only the susceptibility far above the transition, and says little about the transition itself.", "The remaining notes are on the crystal's structure and ground state.", "The magnetic order is undecided, since the lowest states are too close to rank with confidence.", "The gap depends on the order: in r²SCAN+U and on the same k-points, another state, with opposed spins and no net moment, has a gap that is 0.14 eV wider."]}, "run_times": {"this_property": ["r²SCAN+U single point, 27 runs (spin-polarised): from 11 s (21 atoms, 40 k-points) to 40 s (42 atoms, 24 k-points) on 16 vCPUs (AMD EPYC), summing to 12 min.", "UppASD, classical Heisenberg Monte Carlo temperature scan with the model's ground state (3 spins and 10 couplings per cell, supercells of some thousands of spins): 11 s on 16 vCPUs (Intel Xeon).", "Together these used 3.2 vCPU-hours."]}}